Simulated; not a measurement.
{"series": "Core levels of the products of the adsorption of SiH(NMe2)3 on the metals, nitrides and oxides that meet in selective deposition", "what_changes": "the surface", "about": "These values are gathered from the members' own records, and the series may have further members that aren't given here. A pair of members is compared in the methods that have both. The methods disagree on it if two put it in opposite orders, each by more than any stated margin, and it's otherwise too close to tell if one is within that margin. Signs are counted likewise. A percentage is null where the mean size is within the margin. Agreement between methods doesn't show that they're right.", "quantities": [{"quantity": "Si 2p3/2 binding energy from the Fermi level, in eV", "methods_and_checks": ["Plane-wave PAW DFT in VASP 6.6.1, as the difference of total energies with and without a core hole, corrected on a surface for the hole's periodic images. Each functional takes the same structure, which r²SCAN+rVV10 in our DFT code relaxed, mostly from a learned potential's proposal. Each element's binding energies are tied to one measured line, so the functionals' agreement on their size shows little, and it's their changes between members that test them. The runs have a frozen core, and on our test molecules r²SCAN's 2p shifts of Al, Si, P and S were on average 6 to 7% larger than all-electron PySCF's, by up to 0.6 eV, and some metals' were off by as large a share or more. A small shift whose initial- and final-state parts nearly cancel can be off by a larger one. A member with unlike atoms of an element gives the sort that its note names. Unless the quantity names an element, that atom can be of another element from one member to the next, as the one that binds comes first. Outside metals each face has its own zero, its vacuum level, so a change of binding energy between faces includes that of their potentials, and spectra wouldn't show it as it stands. Members can differ in their site and coverage, and their own records have the known errors."], "members": [{"member": "bare Co(0001)", "note": "2p3/2 of Si in C6H18N3Si, bonded to 3 N, and to 3 Co of the surface; its sort is unchecked against measurements", "r²SCAN": 100.61, "RPBE": 100.65, "PBEsol": 100.64}, {"member": "bare Ru(0001)", "note": "2p3/2 of Si in C6H18N3Si, bonded to 3 N, and to Ru of the surface; its sort is unchecked against measurements", "r²SCAN": 100.7, "RPBE": 100.69, "PBEsol": 100.67}, {"member": "Ru(0001), with a quarter layer of O in hcp hollows (2×2)", "note": "2p3/2 of Si in C6H18N3Si, bonded to 3 N, and to O of the surface; its sort is unchecked against measurements", "r²SCAN": 101.72, "RPBE": 101.68, "PBEsol": 101.59}, {"member": "bare W(110)", "note": "2p3/2 of Si in C6H18N3Si, bonded to 3 N and H, and to 2 W of the surface; its sort is unchecked against measurements", "r²SCAN": 101.19, "RPBE": 101.16, "PBEsol": 101.14}], "agreement": {"margin": 0.1, "all methods": {"on_each_member's_sign": {"agree": 4, "disagree": 0}, "on_each_pair's_order": {"agree": 5, "disagree": 0, "too_close_to_tell": 1}}, "RPBE against r²SCAN": {"on_each_member's_sign": {"agree": 4, "disagree": 0}, "on_each_pair's_order": {"agree": 5, "disagree": 0, "too_close_to_tell": 1}, "mean_difference": -0.01, "mean_absolute_difference_as_percent_of_the_mean_size": 0.0, "mean_absolute_difference_in_changes_between_members_as_percent_of_their_mean_size": 6.8}, "PBEsol against r²SCAN": {"on_each_member's_sign": {"agree": 4, "disagree": 0}, "on_each_pair's_order": {"agree": 5, "disagree": 0, "too_close_to_tell": 1}, "mean_difference": -0.045, "mean_absolute_difference_as_percent_of_the_mean_size": 0.1, "mean_absolute_difference_in_changes_between_members_as_percent_of_their_mean_size": 13.1}}}, {"quantity": "shift from free SiH(NMe2)3's Si bonded to H and 3 N, in eV", "methods_and_checks": ["Plane-wave PAW DFT in VASP 6.6.1, as the difference of total energies with and without a core hole, corrected on a surface for the hole's periodic images. Each functional takes the same structure, which r²SCAN+rVV10 in our DFT code relaxed, mostly from a learned potential's proposal. Each element's binding energies are tied to one measured line, so the functionals' agreement on their size shows little, and it's their changes between members that test them. The runs have a frozen core, and on our test molecules r²SCAN's 2p shifts of Al, Si, P and S were on average 6 to 7% larger than all-electron PySCF's, by up to 0.6 eV, and some metals' were off by as large a share or more. A small shift whose initial- and final-state parts nearly cancel can be off by a larger one. A member with unlike atoms of an element gives the sort that its note names. Unless the quantity names an element, that atom can be of another element from one member to the next, as the one that binds comes first. Outside metals each face has its own zero, its vacuum level, so a change of binding energy between faces includes that of their potentials, and spectra wouldn't show it as it stands. Members can differ in their site and coverage, and their own records have the known errors."], "members": [{"member": "bare Co(0001)", "note": "2p3/2 of Si in C6H18N3Si, bonded to 3 N, and to 3 Co of the surface; counted from free SiH(NMe2)3's Si bonded to H and 3 N; its sort is unchecked against measurements", "r²SCAN": -0.54, "RPBE": -0.63, "PBEsol": -0.34}, {"member": "bare Ru(0001)", "note": "2p3/2 of Si in C6H18N3Si, bonded to 3 N, and to Ru of the surface; counted from free SiH(NMe2)3's Si bonded to H and 3 N; its sort is unchecked against measurements", "r²SCAN": -0.42, "RPBE": -0.51, "PBEsol": -0.24}, {"member": "Ru(0001), with a quarter layer of O in hcp hollows (2×2)", "note": "2p3/2 of Si in C6H18N3Si, bonded to 3 N, and to O of the surface; counted from free SiH(NMe2)3's Si bonded to H and 3 N; its sort is unchecked against measurements", "r²SCAN": 0.77, "RPBE": 0.63, "PBEsol": 0.8}, {"member": "bare W(110)", "note": "2p3/2 of Si in C6H18N3Si, bonded to 3 N and H, and to 2 W of the surface; counted from free SiH(NMe2)3's Si bonded to H and 3 N; its sort is unchecked against measurements", "r²SCAN": -0.05, "RPBE": -0.22, "PBEsol": -0.03}], "agreement": {"margin": 0.1, "all methods": {"on_each_member's_sign": {"agree": 3, "disagree": 0, "too_close_to_tell": 1}, "on_each_pair's_order": {"agree": 5, "disagree": 0, "too_close_to_tell": 1}}, "RPBE against r²SCAN": {"on_each_member's_sign": {"agree": 3, "disagree": 0, "too_close_to_tell": 1}, "on_each_pair's_order": {"agree": 6, "disagree": 0}, "mean_difference": -0.122, "mean_absolute_difference_as_percent_of_the_mean_size": 27.5, "mean_absolute_difference_in_changes_between_members_as_percent_of_their_mean_size": 6.7}, "PBEsol against r²SCAN": {"on_each_member's_sign": {"agree": 3, "disagree": 0, "too_close_to_tell": 1}, "on_each_pair's_order": {"agree": 5, "disagree": 0, "too_close_to_tell": 1}, "mean_difference": 0.108, "mean_absolute_difference_as_percent_of_the_mean_size": 24.2, "mean_absolute_difference_in_changes_between_members_as_percent_of_their_mean_size": 16.0}}}, {"quantity": "N 1s binding energy from the Fermi level, in eV", "methods_and_checks": ["Plane-wave PAW DFT in VASP 6.6.1, as the difference of total energies with and without a core hole, corrected on a surface for the hole's periodic images. Each functional takes the same structure, which r²SCAN+rVV10 in our DFT code relaxed, mostly from a learned potential's proposal. Each element's binding energies are tied to one measured line, so the functionals' agreement on their size shows little, and it's their changes between members that test them. The runs have a frozen core, and on our test molecules r²SCAN's 2p shifts of Al, Si, P and S were on average 6 to 7% larger than all-electron PySCF's, by up to 0.6 eV, and some metals' were off by as large a share or more. A small shift whose initial- and final-state parts nearly cancel can be off by a larger one. A member with unlike atoms of an element gives the sort that its note names. Unless the quantity names an element, that atom can be of another element from one member to the next, as the one that binds comes first. Outside metals each face has its own zero, its vacuum level, so a change of binding energy between faces includes that of their potentials, and spectra wouldn't show it as it stands. Members can differ in their site and coverage, and their own records have the known errors."], "members": [{"member": "bare Co(0001)", "note": "1s of N in C6H18N3Si, bonded to 2 C and Si, and to Co of the surface; its sort is unchecked against measurements", "r²SCAN": 398.73, "RPBE": 398.78, "PBEsol": 398.89}, {"member": "bare Ru(0001)", "note": "1s of N in C6H18N3Si, bonded to 2 C and Si, and to Ru of the surface; its sort is unchecked against measurements", "r²SCAN": 399.05, "RPBE": 399.07, "PBEsol": 399.18}, {"member": "Ru(0001), with a quarter layer of O in hcp hollows (2×2)", "note": "1s of N in C6H18N3Si, bonded to 2 C and Si; its own record has a doubt; its sort is unchecked against measurements. With a hole in every cell the work function is under 2 eV, so the species probably draws too many electrons.", "r²SCAN": 398.9, "RPBE": 398.93, "PBEsol": 399.01}, {"member": "bare W(110)", "note": "1s of N in C6H18N3Si, bonded to 2 C and Si, and to W of the surface; the mean of 1 at 399.10 and 1 at 399.06 in r²SCAN; its sort is unchecked against measurements", "r²SCAN": 399.08, "RPBE": 399.1, "PBEsol": 399.24}], "agreement": {"margin": 0.1, "all methods": {"on_each_member's_sign": {"agree": 4, "disagree": 0}, "on_each_pair's_order": {"agree": 5, "disagree": 0, "too_close_to_tell": 1}}, "RPBE against r²SCAN": {"on_each_member's_sign": {"agree": 4, "disagree": 0}, "on_each_pair's_order": {"agree": 5, "disagree": 0, "too_close_to_tell": 1}, "mean_difference": 0.03, "mean_absolute_difference_as_percent_of_the_mean_size": 0.0, "mean_absolute_difference_in_changes_between_members_as_percent_of_their_mean_size": 8.3}, "PBEsol against r²SCAN": {"on_each_member's_sign": {"agree": 4, "disagree": 0}, "on_each_pair's_order": {"agree": 5, "disagree": 0, "too_close_to_tell": 1}, "mean_difference": 0.14, "mean_absolute_difference_as_percent_of_the_mean_size": 0.0, "mean_absolute_difference_in_changes_between_members_as_percent_of_their_mean_size": 15.0}}}, {"quantity": "shift from free SiH(NMe2)3's N bonded to 2 C and Si, in eV", "methods_and_checks": ["Plane-wave PAW DFT in VASP 6.6.1, as the difference of total energies with and without a core hole, corrected on a surface for the hole's periodic images. Each functional takes the same structure, which r²SCAN+rVV10 in our DFT code relaxed, mostly from a learned potential's proposal. Each element's binding energies are tied to one measured line, so the functionals' agreement on their size shows little, and it's their changes between members that test them. The runs have a frozen core, and on our test molecules r²SCAN's 2p shifts of Al, Si, P and S were on average 6 to 7% larger than all-electron PySCF's, by up to 0.6 eV, and some metals' were off by as large a share or more. A small shift whose initial- and final-state parts nearly cancel can be off by a larger one. A member with unlike atoms of an element gives the sort that its note names. Unless the quantity names an element, that atom can be of another element from one member to the next, as the one that binds comes first. Outside metals each face has its own zero, its vacuum level, so a change of binding energy between faces includes that of their potentials, and spectra wouldn't show it as it stands. Members can differ in their site and coverage, and their own records have the known errors."], "members": [{"member": "bare Co(0001)", "note": "1s of N in C6H18N3Si, bonded to 2 C and Si, and to Co of the surface; counted from free SiH(NMe2)3's N bonded to 2 C and Si; its sort is unchecked against measurements", "r²SCAN": 0.0, "RPBE": -0.13, "PBEsol": 0.08}, {"member": "bare Ru(0001)", "note": "1s of N in C6H18N3Si, bonded to 2 C and Si, and to Ru of the surface; counted from free SiH(NMe2)3's N bonded to 2 C and Si; its sort is unchecked against measurements", "r²SCAN": 0.36, "RPBE": 0.23, "PBEsol": 0.44}, {"member": "Ru(0001), with a quarter layer of O in hcp hollows (2×2)", "note": "1s of N in C6H18N3Si, bonded to 2 C and Si; counted from free SiH(NMe2)3's N bonded to 2 C and Si; its own record has a doubt; its sort is unchecked against measurements. With a hole in every cell the work function is under 2 eV, so the species probably draws too many electrons.", "r²SCAN": 0.37, "RPBE": 0.25, "PBEsol": 0.4}, {"member": "bare W(110)", "note": "1s of N in C6H18N3Si, bonded to 2 C and Si, and to W of the surface; the mean of 1 at 0.27 and 1 at 0.23 in r²SCAN; counted from free SiH(NMe2)3's N bonded to 2 C and Si; its sort is unchecked against measurements", "r²SCAN": 0.25, "RPBE": 0.08, "PBEsol": 0.25}], "agreement": {"margin": 0.1, "all methods": {"on_each_member's_sign": {"agree": 2, "disagree": 0, "too_close_to_tell": 2}, "on_each_pair's_order": {"agree": 5, "disagree": 0, "too_close_to_tell": 1}}, "RPBE against r²SCAN": {"on_each_member's_sign": {"agree": 2, "disagree": 0, "too_close_to_tell": 2}, "on_each_pair's_order": {"agree": 5, "disagree": 0, "too_close_to_tell": 1}, "mean_difference": -0.137, "mean_absolute_difference_as_percent_of_the_mean_size": 56.1, "mean_absolute_difference_in_changes_between_members_as_percent_of_their_mean_size": 12.3}, "PBEsol against r²SCAN": {"on_each_member's_sign": {"agree": 3, "disagree": 0, "too_close_to_tell": 1}, "on_each_pair's_order": {"agree": 5, "disagree": 0, "too_close_to_tell": 1}, "mean_difference": 0.0475, "mean_absolute_difference_as_percent_of_the_mean_size": 19.4, "mean_absolute_difference_in_changes_between_members_as_percent_of_their_mean_size": 23.8}}}, {"quantity": "C 1s binding energy from the Fermi level, in eV", "methods_and_checks": ["Plane-wave PAW DFT in VASP 6.6.1, as the difference of total energies with and without a core hole, corrected on a surface for the hole's periodic images. Each functional takes the same structure, which r²SCAN+rVV10 in our DFT code relaxed, mostly from a learned potential's proposal. Each element's binding energies are tied to one measured line, so the functionals' agreement on their size shows little, and it's their changes between members that test them. The runs have a frozen core, and on our test molecules r²SCAN's 2p shifts of Al, Si, P and S were on average 6 to 7% larger than all-electron PySCF's, by up to 0.6 eV, and some metals' were off by as large a share or more. A small shift whose initial- and final-state parts nearly cancel can be off by a larger one. A member with unlike atoms of an element gives the sort that its note names. Unless the quantity names an element, that atom can be of another element from one member to the next, as the one that binds comes first. Outside metals each face has its own zero, its vacuum level, so a change of binding energy between faces includes that of their potentials, and spectra wouldn't show it as it stands. Members can differ in their site and coverage, and their own records have the known errors."], "members": [{"member": "bare Co(0001)", "note": "1s of C in C6H18N3Si, bonded to 3 H and N; its own record has a doubt; its sort is unchecked against measurements. With a hole in every cell the work function is under 2 eV, so the species probably draws too many electrons.", "r²SCAN": 286.34, "RPBE": 286.26, "PBEsol": 286.21}, {"member": "bare Ru(0001)", "note": "1s of C in C6H18N3Si, bonded to 3 H and N; the mean of 1 at 285.53 and 5 at 285.42 in r²SCAN; its own record has a doubt; its sort is unchecked against measurements. With a hole in every cell the work function is under 2 eV, so the species probably draws too many electrons.", "r²SCAN": 285.44, "RPBE": 285.4, "PBEsol": 285.33}, {"member": "Ru(0001), with a quarter layer of O in hcp hollows (2×2)", "note": "1s of C in C6H18N3Si, bonded to 3 H and N; its own record has a doubt; its sort is unchecked against measurements. With a hole in every cell the work function is under 2 eV, so the species probably draws too many electrons.", "r²SCAN": 286.17, "RPBE": 286.22, "PBEsol": 286.09}, {"member": "bare W(110)", "note": "1s of C in C6H18N3Si, bonded to 2 H and N, and to 3 W of the surface; its sort is unchecked against measurements", "r²SCAN": 285.41, "RPBE": 285.42, "PBEsol": 285.5}], "agreement": {"margin": 0.1, "all methods": {"on_each_member's_sign": {"agree": 4, "disagree": 0}, "on_each_pair's_order": {"agree": 4, "disagree": 0, "too_close_to_tell": 2}}, "RPBE against r²SCAN": {"on_each_member's_sign": {"agree": 4, "disagree": 0}, "on_each_pair's_order": {"agree": 4, "disagree": 0, "too_close_to_tell": 2}, "mean_difference": -0.015, "mean_absolute_difference_as_percent_of_the_mean_size": 0.0, "mean_absolute_difference_in_changes_between_members_as_percent_of_their_mean_size": 12.5}, "PBEsol against r²SCAN": {"on_each_member's_sign": {"agree": 4, "disagree": 0}, "on_each_pair's_order": {"agree": 5, "disagree": 0, "too_close_to_tell": 1}, "mean_difference": -0.0575, "mean_absolute_difference_as_percent_of_the_mean_size": 0.0, "mean_absolute_difference_in_changes_between_members_as_percent_of_their_mean_size": 19.6}}}, {"quantity": "shift from free SiH(NMe2)3's C bonded to 3 H and N, in eV", "methods_and_checks": ["Plane-wave PAW DFT in VASP 6.6.1, as the difference of total energies with and without a core hole, corrected on a surface for the hole's periodic images. Each functional takes the same structure, which r²SCAN+rVV10 in our DFT code relaxed, mostly from a learned potential's proposal. Each element's binding energies are tied to one measured line, so the functionals' agreement on their size shows little, and it's their changes between members that test them. The runs have a frozen core, and on our test molecules r²SCAN's 2p shifts of Al, Si, P and S were on average 6 to 7% larger than all-electron PySCF's, by up to 0.6 eV, and some metals' were off by as large a share or more. A small shift whose initial- and final-state parts nearly cancel can be off by a larger one. A member with unlike atoms of an element gives the sort that its note names. Unless the quantity names an element, that atom can be of another element from one member to the next, as the one that binds comes first. Outside metals each face has its own zero, its vacuum level, so a change of binding energy between faces includes that of their potentials, and spectra wouldn't show it as it stands. Members can differ in their site and coverage, and their own records have the known errors."], "members": [{"member": "bare Co(0001)", "note": "1s of C in C6H18N3Si, bonded to 3 H and N; counted from free SiH(NMe2)3's C bonded to 3 H and N; its own record has a doubt; its sort is unchecked against measurements. With a hole in every cell the work function is under 2 eV, so the species probably draws too many electrons.", "r²SCAN": 0.23, "RPBE": -0.01, "PBEsol": 0.2}, {"member": "bare Ru(0001)", "note": "1s of C in C6H18N3Si, bonded to 3 H and N; the mean of 1 at -0.55 and 5 at -0.66 in r²SCAN; counted from free SiH(NMe2)3's C bonded to 3 H and N; its own record has a doubt; its sort is unchecked against measurements. With a hole in every cell the work function is under 2 eV, so the species probably draws too many electrons.", "r²SCAN": -0.64, "RPBE": -0.79, "PBEsol": -0.61}, {"member": "Ru(0001), with a quarter layer of O in hcp hollows (2×2)", "note": "1s of C in C6H18N3Si, bonded to 3 H and N; counted from free SiH(NMe2)3's C bonded to 3 H and N; its own record has a doubt; its sort is unchecked against measurements. With a hole in every cell the work function is under 2 eV, so the species probably draws too many electrons.", "r²SCAN": 0.25, "RPBE": 0.19, "PBEsol": 0.28}, {"member": "bare W(110)", "note": "1s of C in C6H18N3Si, bonded to 2 H and N, and to 3 W of the surface; counted from free SiH(NMe2)3's C bonded to 3 H and N; its sort is unchecked against measurements", "r²SCAN": -0.8, "RPBE": -0.95, "PBEsol": -0.69}], "agreement": {"margin": 0.1, "all methods": {"on_each_member's_sign": {"agree": 3, "disagree": 0, "too_close_to_tell": 1}, "on_each_pair's_order": {"agree": 4, "disagree": 0, "too_close_to_tell": 2}}, "RPBE against r²SCAN": {"on_each_member's_sign": {"agree": 3, "disagree": 0, "too_close_to_tell": 1}, "on_each_pair's_order": {"agree": 5, "disagree": 0, "too_close_to_tell": 1}, "mean_difference": -0.15, "mean_absolute_difference_as_percent_of_the_mean_size": 31.2, "mean_absolute_difference_in_changes_between_members_as_percent_of_their_mean_size": 13.4}, "PBEsol against r²SCAN": {"on_each_member's_sign": {"agree": 4, "disagree": 0}, "on_each_pair's_order": {"agree": 4, "disagree": 0, "too_close_to_tell": 2}, "mean_difference": 0.035, "mean_absolute_difference_as_percent_of_the_mean_size": 10.4, "mean_absolute_difference_in_changes_between_members_as_percent_of_their_mean_size": 10.4}}}, {"quantity": "shift from the substrate's own line, of a surface atom that the species has changed, in eV", "methods_and_checks": ["Plane-wave PAW DFT in VASP 6.6.1, as the difference of total energies with and without a core hole, corrected on a surface for the hole's periodic images. Each functional takes the same structure, which r²SCAN+rVV10 in our DFT code relaxed, mostly from a learned potential's proposal. Each element's binding energies are tied to one measured line, so the functionals' agreement on their size shows little, and it's their changes between members that test them. The runs have a frozen core, and on our test molecules r²SCAN's 2p shifts of Al, Si, P and S were on average 6 to 7% larger than all-electron PySCF's, by up to 0.6 eV, and some metals' were off by as large a share or more. A small shift whose initial- and final-state parts nearly cancel can be off by a larger one. A member with unlike atoms of an element gives the sort that its note names. Unless the quantity names an element, that atom can be of another element from one member to the next, as the one that binds comes first. Outside metals each face has its own zero, its vacuum level, so a change of binding energy between faces includes that of their potentials, and spectra wouldn't show it as it stands. Members can differ in their site and coverage, and their own records have the known errors."], "members": [{"member": "bare Co(0001)", "note": "2p3/2 of surface Co bonded to 9 Co, and to N and Si of the species; its own record has a doubt; its sort is unchecked against measurements", "r²SCAN": 0.0, "RPBE": -0.07, "PBEsol": -0.08}, {"member": "bare Ru(0001)", "note": "3d5/2 of surface Ru bonded to 9 Ru, and to N of the species; its sort is unchecked against measurements", "r²SCAN": -0.15, "RPBE": -0.15, "PBEsol": -0.12}, {"member": "Ru(0001), with a quarter layer of O in hcp hollows (2×2)", "note": "3d5/2 of surface Ru bonded to H, O and 9 Ru; its sort is unchecked against measurements", "r²SCAN": 0.05, "RPBE": 0.04, "PBEsol": 0.04}, {"member": "bare W(110)", "note": "4f7/2 of surface W bonded to 10 W, and to N, C and Si of the species; its sort is unchecked against measurements", "r²SCAN": 0.05, "RPBE": 0.04, "PBEsol": 0.03}], "agreement": {"margin": 0.1, "all methods": {"on_each_member's_sign": {"agree": 1, "disagree": 0, "too_close_to_tell": 3}, "on_each_pair's_order": {"agree": 2, "disagree": 0, "too_close_to_tell": 4}}, "RPBE against r²SCAN": {"on_each_member's_sign": {"agree": 1, "disagree": 0, "too_close_to_tell": 3}, "on_each_pair's_order": {"agree": 2, "disagree": 0, "too_close_to_tell": 4}, "mean_difference": -0.0225, "mean_absolute_difference_as_percent_of_the_mean_size": null, "mean_absolute_difference_in_changes_between_members_as_percent_of_their_mean_size": 32.3}, "PBEsol against r²SCAN": {"on_each_member's_sign": {"agree": 1, "disagree": 0, "too_close_to_tell": 3}, "on_each_pair's_order": {"agree": 2, "disagree": 0, "too_close_to_tell": 4}, "mean_difference": -0.02, "mean_absolute_difference_as_percent_of_the_mean_size": null, "mean_absolute_difference_in_changes_between_members_as_percent_of_their_mean_size": 52.3}}}]}